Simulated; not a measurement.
{"film": "amorphous In–Ga oxide (In:Ga = 3:1)", "defect": "an oxygen vacancy", "method": "Plane-wave PAW DFT in VASP 6.6.1, with the potentials In_d, Ga_d_GW, Zn, O and H, at 450 eV, in a periodic amorphous cell of about 72 metal atoms, made self-consistent at the one k-point (¼, ¼, ¼). Each run begins with a rough one in PBEsol, which in a charged cell gives a BRMIX warning, as it starts from neutral atoms. Every run is a single point at a structure that r²SCAN relaxed in our DFT code, in a cell that a learned potential had quenched. A defect's structure is a minimum from a search about one site. It needn't be the lowest there, nor its charge the stable one. The cell has one defect for about 100 O, and a uniform background cancels any charge. Its O are matched to the perfect film's by the least movement, which also names any vacant site, and a distance from the defect is from the nearest of that site and its H. The O K edge is the absorption of X-rays by one O's 1s electron, in the dipole approximation, as the mean of three polarisations. The cell is made self-consistent, without spin, with a whole 1s electron or half of one taken from that O and from the cell, in the meta-GGA r²SCAN or LAK. With that density held, the empty levels are found at four special k-points. A line's energy is its level, plus the cost in total energy of the whole hole in the same functional, plus one constant for each method, which puts crystalline ZnO's highest peak at 537.6 eV, the median of seven published spectra, which span 1.1 eV. Lines are Gaussians, 1 eV wide at half height, and there are no vibrations or excitations of a second electron. Everything is for 528 to 548 eV. The edge is where the cross-section first reaches 0.25 Mb, the mean energy is weighted by it, and a peak is a maximum that stands out by 3% of the highest. An initial-state shift is the depth of r²SCAN's 1s level with no hole, less the mean in the perfect cell. For that, the levels of the half of the atoms that lie furthest from the defect are aligned with the perfect cell's. The O is the hydroxyl's, or at a vacancy the one within 4 Å whose level the vacancy changes most, up or down. It's compared with the O at the same site of the perfect film. A film's spectrum would be the mean over all its O. The initial-state shifts aren't corrected for the charged defect's periodic images or background. In, Ga and Zn count as bonded to O within 2.65, 2.35 and 2.5 Å, and to H within 2.45, 2.2 and 2.25, and H to O within 1.3.", "film's_making": "The film is modelled by 8 cubic, periodic and stoichiometric cells of 180 atoms, with no surface and no hydrogen of their own. A learned potential cooled each from a melt, at 10 K/ps from 1,900 to 700 K, at no pressure. r²SCAN relaxed the cells to zero pressure, though a cube keeps a shear stress of about 1 GPa, and aged them: it put a vacancy (neutral, and +2) or a proton at each O, or a hydride beside each metal atom, relaxed, undid that and relaxed again, and kept any form that was over 0.04 eV lower with no O–O or metal–metal bond. A wider search can still find lower ones. A sputtered or ALD film isn't made so, and its structure may differ.", "known_errors": "At three sites in r²SCAN with a whole hole, a 3×3×3 mesh in place of the four k-points changed the cross-section by 1% on average, and moved the edge and peaks by at most 0.1 eV, though a faint peak can come or go. No larger cell was tried, and no second code has repeated a spectrum.", "lab_check": "Six measured peaks of crystalline β-Ga₂O₃, In₂O₃ and Mg(OH)₂ were compared with our nearest ones. On the scale that we had fixed beforehand, from the highest peaks of ZnO and MgO, r²SCAN's with a whole hole were 1.0 eV off on average, or 30% of the peaks' spacing, which misses our bar of 15%. That matched different peaks of MgO, so after seeing the spectra we set the scale here on ZnO alone. On it the miss is 0.5 eV (15%) with a whole hole in either functional, which is no fresh test. Half a hole does as well on the oxides, but gives no separate first peak in the hydroxide. The heights weren't checked, and we found no measured spectrum of a film like these or of a defect.", "series": "O K edges: oxygen vacancies in amorphous In–Ga oxide (In:Ga = 3:1)", "cell": {"name": "cell 3, site 142", "atoms_with_no_defect": "In54 Ga18 O108", "side_Å": 13.35, "film's_density_g/cm³": 6.51}, "charge": "+2", "metals_about_the_vacant_site_in_the_perfect_film": "InGa2", "atoms_within_4_Å_of_the_defect_or_described_below,_by_their_numbers_in_this_cell,_xyz_in_Å": "the vacant site: 0.00 0.00 0.00; Ga 56: 1.90 0.75 -0.05; Ga 70: -0.57 1.28 1.54; O 168: 1.15 0.68 1.66; In 19: -1.65 0.30 -1.50; O 137: -1.57 1.63 0.05; O 178: 1.69 -0.27 -1.56; O 98: -0.76 -1.30 -2.55; O 169: 1.59 2.45 -0.59; O 150: -1.46 0.05 2.60; O 80: -0.31 1.65 -2.55; O 110: -2.95 -0.83 -0.28; Ga 63: -0.11 -2.77 -1.53; In 49: -2.28 -1.70 1.48; O 148: -1.44 -3.06 -0.28; O 139: 3.47 -0.14 0.36; O 104: 1.54 -3.04 -0.86; In 52: 0.88 0.10 -3.45; O 92: -0.79 3.01 2.05; In 13: 3.16 -1.75 -1.25; Ga 61: 0.62 3.31 -2.10", "about_this_form": ["A wider search in r²SCAN has since found a lower form at this site and charge."], "O": "atom 168", "is": "the most changed O within 4 Å", "neighbours_(and_how_many_O_each_metal_has)": "Ga at 1.83 Å (4 O), Ga at 1.87 Å (4 O), In at 2.27 Å (6 O)", "from_the_defect_Å": 2.13, "in_the_perfect_film": "Ga at 1.82 Å (4 O), In at 2.13 Å (6 O), In at 2.28 Å (6 O)", "moved_from_there_Å": 0.74, "initial-state_shift_in_r²SCAN_eV": 0.7, "of_which_the_change_from_the_perfect_film_eV": 0.8, "absorption_in_the_perfect_film": {"cross-section_in_Mb_at_every_0.5_eV_from_528_eV": {"r²SCAN, whole hole": "0.00 0.00 0.00 0.00 0.00 0.02 0.06 0.14 0.27 0.46 0.68 0.88 0.96 0.93 0.79 0.63 0.64 0.76 0.90 0.88 0.80 0.78 0.72 0.65 0.60 0.57 0.51 0.46 0.43 0.40 0.38 0.32 0.29 0.31 0.31 0.28 0.27 0.29 0.30 0.32 0.35", "r²SCAN, half a hole": "0.00 0.00 0.00 0.00 0.02 0.05 0.10 0.18 0.28 0.42 0.65 0.89 0.99 0.87 0.72 0.69 0.75 0.86 0.95 0.98 1.02 1.00 0.95 0.88 0.83 0.73 0.65 0.59 0.55 0.56 0.48 0.39 0.39 0.38 0.33 0.31 0.31 0.32 0.34 0.37 0.41", "LAK, whole hole": "0.00 0.00 0.00 0.00 0.01 0.02 0.07 0.14 0.28 0.47 0.68 0.87 0.94 0.91 0.76 0.60 0.59 0.72 0.85 0.84 0.78 0.76 0.70 0.60 0.56 0.55 0.50 0.46 0.43 0.40 0.37 0.32 0.30 0.32 0.31 0.27 0.26 0.27 0.29 0.31 0.34"}, "peaks_in_eV_(and_Mb)": {"r²SCAN, whole hole": "534.1 (0.96), 537.2 (0.91), 544.7 (0.32)", "r²SCAN, half a hole": "533.9 (0.99), 538.1 (1.02)", "LAK, whole hole": "534.1 (0.95), 537.2 (0.86)"}, "edge_eV": {"r²SCAN, whole hole": 531.93, "r²SCAN, half a hole": 531.85, "LAK, whole hole": 531.91}, "mean_energy_eV": {"r²SCAN, whole hole": 538.41, "r²SCAN, half a hole": 538.68, "LAK, whole hole": 538.4}}, "absorption_with_the_defect": {"cross-section_in_Mb_at_every_0.5_eV_from_528_eV": {"r²SCAN, whole hole": "0.00 0.00 0.00 0.00 0.00 0.00 0.02 0.08 0.22 0.45 0.62 0.77 0.94 1.09 1.09 1.01 1.00 0.95 0.66 0.50 0.52 0.57 0.59 0.64 0.66 0.57 0.46 0.41 0.42 0.43 0.38 0.34 0.32 0.32 0.32 0.33 0.36 0.36 0.34 0.34 0.36", "r²SCAN, half a hole": "0.00 0.00 0.00 0.00 0.00 0.01 0.04 0.11 0.23 0.37 0.50 0.63 0.83 1.05 1.08 1.04 1.23 1.22 0.91 0.74 0.73 0.72 0.74 0.81 0.82 0.69 0.57 0.57 0.57 0.51 0.45 0.42 0.40 0.38 0.39 0.41 0.42 0.40 0.38 0.39 0.41", "LAK, whole hole": "0.00 0.00 0.00 0.00 0.00 0.00 0.03 0.09 0.25 0.46 0.61 0.76 0.92 1.07 1.07 0.99 0.97 0.89 0.64 0.47 0.49 0.54 0.58 0.63 0.64 0.55 0.44 0.39 0.40 0.41 0.38 0.33 0.31 0.31 0.30 0.31 0.34 0.36 0.35 0.35 0.36"}, "peaks_in_eV_(and_Mb)": {"r²SCAN, whole hole": "534.7 (1.11), 539.8 (0.66)", "r²SCAN, half a hole": "534.8 (1.09), 536.2 (1.29), 539.8 (0.83), 545.9 (0.42)", "LAK, whole hole": "534.7 (1.09), 539.8 (0.65)"}, "edge_eV": {"r²SCAN, whole hole": 532.07, "r²SCAN, half a hole": 532.06, "LAK, whole hole": 532.01}, "mean_energy_eV": {"r²SCAN, whole hole": 538.49, "r²SCAN, half a hole": 538.81, "LAK, whole hole": 538.46}}, "change_from_the_perfect_film_eV": {"edge": {"r²SCAN, whole hole": 0.13, "r²SCAN, half a hole": 0.21, "LAK, whole hole": 0.1}, "mean energy": {"r²SCAN, whole hole": 0.08, "r²SCAN, half a hole": 0.14, "LAK, whole hole": 0.06}}, "run_times": ["r²SCAN ground state, with core levels and field gradients, in VASP, 2 runs (179 to 180 atoms): 653 to 660 s each on 16 vCPUs (AMD EPYC, Intel Xeon).", "r²SCAN single point with a core hole, and its absorption at that density, in VASP, 2 runs (179 to 180 atoms): 2,474 to 2,625 s each on 16 vCPUs (Intel Xeon).", "r²SCAN single point with half a core hole, and its absorption at that density, in VASP, 2 runs (179 to 180 atoms): 2,121 to 2,452 s each on 16 vCPUs (AMD EPYC, Intel Xeon).", "LAK single point with a core hole, and its absorption at that density, in VASP, 2 runs (179 to 180 atoms): 1,745 to 3,813 s each on 16 vCPUs (Intel Xeon).", "LAK ground state, with core levels and field gradients, in VASP, 2 runs (179 to 180 atoms): 690 to 1,118 s each on 16 vCPUs (AMD EPYC)."]}